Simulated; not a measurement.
{"formula": "RbUI4", "space_group": "C2/m", "property": "band gap", "method": {"name": "HSE06, without phonons or spin–orbit coupling", "program": "dft", "known_error": "We have no test on such magnets, and in our tests on four magnetic dioxides of actinides HSE06 missed the measured gap by 0.3 eV on average."}, "notes": ["Whether the gap is direct is judged in the zone of the magnetic cell, which is twice as large as the crystal's primitive cell and folds its bands.", "Spin–orbit coupling, which is left out, splits a partly filled f shell, and may change this gap markedly.", "The remaining notes are on the crystal's structure and ground state.", "A partly filled 5f shell has several states in r²SCAN, and a calculation can end in one that is up to 0.1 eV per atom above the lowest, with another gap and another ranking of the magnetic orders.", "The ground state's moments on uranium are the spins alone, without the orbital moments that spin–orbit coupling brings. The real moments on uranium, and their order, may be quite different, or they may vanish.", "r²SCAN puts the filled 5f levels of uranium too high and the empty ones too low, so the real gap may be much wider than r²SCAN's, as it was by 1.5 to 2 eV in our tests of three dioxides.", "r²SCAN+rVV10 can choose the wrong magnetic order, or give one to a crystal that really has none."], "caution": "Some of these results are doubtful; see the notes after them.", "values": {"band_gap_eV": 2.1, "gap_type": "indirect, but nearly direct", "least_direct_gap_eV": 2.12, "band_gap_with_spin_orbit_eV": null}, "structure": {"cell": {"a": 13.768, "b": 4.701, "c": 9.114, "beta": 104.91}, "sites": [["Rb", "2a", 0, 0, 0], ["U", "2d", 0, 0.5, 0.5], ["I", "4i", 0.1275, 0, 0.4064], ["I", "4i", 0.3613, 0, 0.1739]], "relaxed_in": "r²SCAN+rVV10", "starting_structure": "a calculated one from the Alexandria database"}, "ground_state": {"method": "r²SCAN+rVV10", "program": "dft", "energy_above_hull_meV_per_atom": 80, "band_gap_eV": 0.98, "band_gap_with_spin_orbit_eV": 0.78, "magnetic_order": "antiferromagnetic"}, "notes_on_the_results": {"notes": ["HSE06's state is the lower of two that were found with the d or f orbitals filled differently, by 10 meV per atom.", "HSE06 with spin–orbit coupling isn't set up here for magnets. The change that the coupling makes in r²SCAN+rVV10 would leave a gap of 1.89 eV, but what it does to this partly filled shell there needn't hold in HSE06."]}, "run_times": {"this_property": ["HSE06 single point with band energies, 2 runs (12 atoms, 24 k-points, bands at 4 k-points, spin-polarised): 10 to 16 min each on 32 vCPUs (Intel Xeon).", "PBEsol+U single point, 2 runs (12 atoms, 9 k-points, spin-polarised): 34 s to 4.8 min each on 4 vCPUs (Intel Xeon).", "PBEsol+U search for the lowest filling of the orbitals (12 atoms, 9 k-points, spin-polarised, light settings): 3.6 min on 4 vCPUs (Intel Xeon).", "Together these used 14 vCPU-hours."]}}